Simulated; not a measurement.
{"formula": "Na2SnHBr5", "space_group": "Cmc2_1", "property": "Bader charges", "method": {"name": "r²SCAN+rVV10, with Bader's analysis of the density", "program": "our DFT code", "known_error": "In our tests on over 100 crystals, our DFT code's and VASP's mean charges of an element differed by 0.01 e in the median, and by about 0.3 e at most, in perchlorates, where our DFT code's match a calculation with all the electrons."}, "notes": ["Sites are numbered by element in the order of the structure's list, and are given only where an element's atoms differ by 0.05 e or more.", "A Bader charge is not an oxidation state: in a salt it's usually smaller, and in an alloy it also counts how the atoms share the space.", "Our own script averages the atoms' charges, and gives any maximum of the density on a bond between two like atoms of a non-metal or metalloid to those atoms.", "The values leave out spin–orbit coupling.", "The remaining notes are on the crystal's structure and ground state.", "The gap of a halide in r²SCAN+rVV10 is typically 25 to 35% too narrow, by our tests."], "caution": "The crystal's structure or ground state is in some doubt; see the notes after the results.", "values": {"mean_charges_e": {"Na": 0.89, "Sn": 1.18, "H": 0.21, "Br": -0.63}, "charges_of_unlike_sites_e": {"Br1": -0.66, "Br2": -0.7, "Br3": -0.82, "Br4": -0.72, "Br5": -0.27}, "mean_basin_volumes_Å3": {"Na": 10.6, "Sn": 23.3, "H": 4.8, "Br": 38.5}}, "structure": {"cell": {"a": 4.15, "b": 18.629, "c": 12.51}, "sites": [["Na", "4a", 0, 0.1461, 0], ["Na", "4a", 0, 0.121, 0.3251], ["Sn", "4a", 0, 0.1747, 0.6679], ["H", "4a", 0, 0.4877, 0.0452], ["Br", "4a", 0, 0.0278, 0.6868], ["Br", "4a", 0, 0.3055, 0.3351], ["Br", "4a", 0, 0.3466, 0.6655], ["Br", "4a", 0, 0.3201, 0.9938], ["Br", "4a", 0, 0.488, 0.4355]], "relaxed_in": "r²SCAN+rVV10", "starting_structure": "a calculated one from the Alexandria database"}, "ground_state": {"method": "r²SCAN+rVV10", "program": "our DFT code", "energy_above_hull_meV_per_atom": 75, "magnetic_order": "none"}, "notes_on_the_results": {"notes": ["The remaining notes are on the crystal's structure and ground state.", "The crystal's relaxation moved far from the starting structure.", "The crystal's strongest bonds, judged by their lengths, formed layers before its relaxation, and now form a three-dimensional network."]}, "run_times": {"this_property": ["Our DFT code, r²SCAN+rVV10 single point with Bader charges (18 atoms, 80 k-points): 18 s on 16 vCPUs (Intel Xeon)."]}}